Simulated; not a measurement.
{"formula": "NbWMo2", "space_group": "F-43m", "property": "optical response and colour of a metal", "method": {"name": "r²SCAN", "program": "dft", "known_error": "In our tests on 21 metals, its reflectance near 633 nm missed the measured one by 4 percentage points in the median, but by 19 to 28 in copper, TiN and AuAl₂, and in an earlier test by 38 in VN."}, "notes": ["The spectrum is that of independent particles, without local fields or spin–orbit coupling. The free electrons' damping isn't calculated, but taken as 0.1 eV. The transitions between bands are smeared by 0.1 eV, and their lifetimes, which would smooth peaks and dips, are left out.", "A reflectance is a flat surface's at normal incidence, and the colour is that of its mirror reflection in daylight. They and ε are means over polarisations. The film is free-standing and has that mean ε, and the sunlight is AM1.5G. The sphere is far smaller than the wavelength, and a value for a range is a mean over photon energy.", "The lowest plasmon is taken as the first energy at which ε₁ rises through zero with an ε₂ under 2, or under 5 if that zero is sharp. The strongest peak of energy loss can lie far higher. Over 8 eV ε₁ often grazes zero, so the plasmon can be many eV wide, and another zero could have counted. Its energy hasn't been tested against measurement."], "structure": {"cell": {"a": 6.375}, "sites": [["Nb", "4a", 0, 0, 0], ["W", "4c", 0.25, 0.25, 0.25], ["Mo", "4b", 0.5, 0.5, 0.5], ["Mo", "4d", 0.75, 0.75, 0.75]], "relaxed_in": "r²SCAN", "starting_structure": "a calculated one from the Open Quantum Materials Database"}, "values": {"unscreened_plasma_energy_of_free_electrons_eV": 7.37, "lowest_plasmon_eV": 11.54, "interband_onset_eV": null, "reflectance_percent": {"450 nm": 60, "550 nm": 58, "633 nm": 60, "650 nm": 61}, "permittivity_at_633_nm": {"ε1": -2.8, "ε2": 26}, "interband_ε2": {"0.5 eV": 58, "0.75 eV": 35, "1 eV": 39, "1.25 eV": 35, "1.5 eV": 34, "2 eV": 25, "3 eV": 21, "5 eV": 24}, "plasmonic_quality_−ε1/ε2_at_633_nm": 0.11, "colour_CIELAB": {"L*": 81, "a*": 2, "b*": -1, "C*": 2}, "sunlight_absorbed_by_an_opaque_piece_percent": 33, "daylight_through_a_10_nm_film_percent": 16, "absorption_of_a_small_sphere_in_water_um2_per_um3": {"400 to 700 nm": 10, "700 to 1350 nm": 3.7}, "mean_interband_ε2_from_800_to_2500_nm": 38}, "ground_state": {"method": "r²SCAN", "program": "dft", "energy_above_hull_meV_per_atom": 41, "magnetic_order": "none"}, "notes_on_the_results": {"notes": ["The mean ε₁ first rises through zero at 2.27 eV, but with an ε₂ of 26 that is too damped to count as a plasmon. The lowest zero that is sharp, or has little loss, is the plasmon at 11.54 eV.", "Up to 8 eV, the mean ε₂ of the transitions between bands has a local peak of 24 at 4.9 eV. It is already over 1 at 0.3 eV, the lowest energy that is looked at, so no onset is given. A clear window, in which it stays under 1 just above the plasmon, is looked for only where the plasmon lies under 5 eV.", "The absorption of a small sphere of it in water has no strong, clear peak between 0.5 and 5 eV, but rises to 22 μm² per μm³ by 5 eV. The sphere's plasmon needs ε₁ near −3.5 and a small ε₂.", "The remaining notes are on the crystal's structure and ground state.", "The crystal lies 41 meV per atom above another structure of this formula, one from OQMD in space group Fm-3m."]}, "run_times": {"this_property": ["r²SCAN single point with independent-particle optics (4 atoms, 1,024 k-points, 69 bands, k·p interpolation between the k-points): 50 s on 4 vCPUs (Intel Xeon)."]}}